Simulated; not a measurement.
{"formula": "Ca2P2Se6", "space_group": "R-3", "property": "phonon spectrum", "method": {"name": "harmonic phonons by finite displacements in r²SCAN+rVV10", "program": "The DFT code for the forces and phonopy 4.13 for the interpolation, with our own scripts for the force constants and sums", "known_error": "In our tests of r²SCAN on insulators without moments, the highest optical frequency at Γ, without any longitudinal shift, was typically 1.3% from the measured one (91 crystals) and the entropy at 298 K 1.2% (62), with nine in ten within about 6 and 4%, but one soft polar mode was 30% too low."}, "notes": ["The force constants are from frozen waves at 4 distinct wavevectors, on a superlattice that is at least 13 Å across.", "The LO–TO splitting is from Born charges and ε∞ found by perturbation theory with r²SCAN.", "The sums over the modes are given whether or not the crystal survives to each temperature, and leave out anharmonicity and thermal expansion.", "An instability between the calculated wavevectors could be missed, as could a weak one to a uniform strain.", "The Debye temperature is that of a Debye spectrum with the same mean frequency, and can lie far from the usual one, which rests on the sound waves.", "The dispersion's lines are in the reciprocal axes of the conventional cell, and run from Γ up to the wave that doubles the primitive cell. A point with * is interpolated, which is least sure for the lowest branches, and can make a real mode imaginary. At ζ = 0 the longitudinal modes have their shift for that direction.", "Wavevectors q are in the reciprocal axes of the conventional cell.", "The remaining notes are on the crystal's structure and ground state.", "The gap in r²SCAN+rVV10 is typically 20 to 30% too narrow, by our tests."], "values": {"has_imaginary_modes": false, "highest_frequency_cm-1": 488, "optical_frequencies_at_gamma_cm-1": [38, 90, 90, 100, 103, 103, 111, 111, 136, 140, 144, 144, 156, 156, 181, 186, 186, 208, 208, 216, 229, 314, 442, 442, 447, 447, 488], "frequencies_at_zone_boundary_cm-1": {"q = (0, 0, 3/2)": [26, 26, 31, 42, 86, 86, 102, 103, 103, 110, 110, 131, 138, 144, 144, 157, 157, 182, 186, 186, 208, 208, 217, 233, 321, 441, 441, 450, 450, 488], "q = (0, 1/2, 1)": [35, 41, 68, 73, 73, 82, 85, 89, 112, 114, 116, 122, 127, 139, 147, 159, 167, 186, 192, 192, 204, 207, 215, 230, 309, 451, 452, 455, 462, 487], "q = (1/2, 0, 1/2)": [38, 38, 68, 72, 73, 79, 85, 86, 110, 112, 119, 127, 128, 139, 147, 158, 167, 187, 192, 192, 202, 207, 216, 231, 308, 449, 449, 460, 461, 487]}, "dispersion_cm-1": {"(ζ, 0, 0)": {"ζ = 0": [0, 0, 0, 38, 90, 90, 100, 103, 103, 111, 111, 136, 140, 144, 145, 156, 156, 181, 186, 207, 207, 216, 217, 229, 314, 442, 447, 447, 458, 488], "ζ = 3/4*": [32, 36, 46, 59, 81, 86, 88, 102, 106, 109, 119, 124, 134, 141, 144, 154, 160, 188, 188, 197, 207, 211, 221, 222, 313, 444, 448, 454, 457, 488], "ζ = 3/2": [35, 41, 68, 73, 73, 82, 85, 89, 112, 114, 116, 122, 127, 139, 147, 159, 167, 186, 192, 192, 204, 207, 215, 230, 309, 451, 452, 455, 462, 487]}, "(ζ, ζ, 0)": {"ζ = 0": [0, 0, 0, 38, 90, 90, 100, 103, 103, 111, 111, 136, 140, 144, 145, 156, 156, 181, 186, 207, 207, 216, 217, 229, 314, 442, 447, 447, 458, 488], "ζ = 1/3*": [42, 50, 53, 72, 76, 80, 90, 92, 95, 117, 120, 121, 134, 137, 154, 155, 171, 180, 190, 191, 208, 208, 209, 233, 309, 451, 455, 456, 462, 487], "ζ = 1/2": [35, 41, 68, 73, 73, 82, 85, 89, 112, 114, 116, 122, 127, 139, 147, 159, 167, 186, 192, 192, 204, 207, 215, 230, 309, 451, 452, 455, 462, 487]}, "(0, 0, ζ)": {"ζ = 0": [0, 0, 0, 38, 90, 90, 100, 103, 103, 111, 111, 136, 142, 144, 144, 156, 156, 181, 186, 186, 207, 207, 216, 233, 321, 442, 442, 447, 447, 488], "ζ = 3/4*": [18, 18, 29, 34, 88, 88, 101, 103, 103, 110, 110, 133, 140, 143, 143, 157, 157, 181, 186, 186, 208, 208, 217, 233, 321, 441, 441, 449, 449, 488], "ζ = 3/2": [26, 26, 31, 42, 86, 86, 102, 103, 103, 110, 110, 131, 138, 144, 144, 157, 157, 182, 186, 186, 208, 208, 217, 233, 321, 441, 441, 450, 450, 488]}}, "density_of_states": {"bin_width_cm-1": 25, "percent_of_modes": [1, 7, 6, 12, 13, 11, 7, 9, 11, 3, 0, 0, 3, 0, 0, 0, 0, 4, 9, 3]}, "mean_frequency_cm-1": 192, "mean_frequency_by_element_cm-1": {"Ca": 175, "P": 383, "Se": 135}, "debye_temperature_of_the_mean_frequency_K": 369, "widest_gap_cm-1": 120, "branch_groups": [{"branches": 17, "range_cm-1": [0, 171], "kinetic_energy_percent": {"Se": 84, "Ca": 10}}, {"branches": 7, "range_cm-1": [180, 233], "kinetic_energy_percent": {"Ca": 61, "Se": 39}}, {"branches": 1, "range_cm-1": [308, 321], "kinetic_energy_percent": {"P": 62, "Se": 35}}, {"branches": 4, "range_cm-1": [441, 463], "kinetic_energy_percent": {"P": 84, "Se": 16}}, {"branches": 1, "range_cm-1": [487, 488], "kinetic_energy_percent": {"P": 96}}], "zero_point_energy_meV_per_atom": 35.8, "vibrational_free_energy_meV_per_atom": {"50 K": 35, "100 K": 30, "200 K": 10, "298 K": -20, "600 K": -156, "1000 K": -393}, "vibrational_entropy_J_per_K_mol_atoms": {"50 K": 4.8, "100 K": 12.9, "200 K": 25.4, "298 K": 34.1, "600 K": 50.6, "1000 K": 63.1}, "isochoric_heat_capacity_J_per_K_mol_atoms": {"50 K": 8.0, "100 K": 15.1, "200 K": 20.7, "298 K": 22.7, "600 K": 24.3, "1000 K": 24.7}, "isochoric_specific_heat_at_298_K_J_per_g_K": 0.368, "mean_on_site_force_constant_N_per_m": {"Ca": 80, "P": 301, "Se": 118}, "rms_displacement_along_one_axis_at_298_K_Å": {"Ca": 0.138, "P": 0.109, "Se": 0.129}, "rms_displacement_along_one_axis_at_0_K_Å": {"Ca": 0.056, "P": 0.047, "Se": 0.048}, "rms_displacement_by_axis_at_298_K_Å": {"Ca": {"c": 0.178, "perpendicular to c": 0.112}, "P": {"c": 0.121, "perpendicular to c": 0.103}, "Se": {"c": 0.142, "perpendicular to c": 0.123}}}, "structure": {"cell": {"a": 6.786, "c": 20.154}, "sites": [["Ca", "6c", 0, 0, 0.1834], ["P", "6c", 0, 0, 0.4445], ["Se", "18f", 0.0032, 0.3834, 0.2541]], "relaxed_in": "r²SCAN+rVV10", "starting_structure": "a guess, made by putting other elements into another crystal's structure, and relaxing or resizing it with learned potentials"}, "ground_state": {"method": "r²SCAN+rVV10", "program": "dft", "energy_above_hull_meV_per_atom": 47, "magnetic_order": "none"}, "notes_on_the_results": {"notes": ["The optical frequencies at Γ are without the shift of the longitudinal modes, which takes none above the highest.", "The zone's boundary is listed only where a wave doubles the cell. The softest mode there has 76% of its kinetic energy on Se, 14% on Ca and 10% on P, and moves the atoms mostly perpendicular to c.", "The remaining notes are on the crystal's structure and ground state.", "The crystal lies 47 meV per atom above another structure of this formula, a measured one (COD 1536182) in space group P2_1/c."]}, "run_times": {"this_property": ["r²SCAN+rVV10 single point, 11 runs (10 atoms, 4×4×4 k-mesh): 17 to 43 s each on 4 vCPUs (Intel Xeon), summing to 5.9 min.", "r²SCAN+rVV10 single point, 37 runs (20 atoms, 32 k-points): 8 to 35 s each on 16 vCPUs, summing to 11 min.", "r²SCAN DFPT permittivity and Born charges with their ground state (10 atoms, 4×4×4 k-mesh, further k-points of its own for the field's response): 33 s on 16 vCPUs (AMD EPYC).", "phonopy, phonon spectrum and thermal properties from given force constants (10 atoms): 4 s on 4 vCPUs (Intel Xeon).", "phonopy, phonon density of states from given force constants (10 atoms): 2 s on 4 vCPUs (Intel Xeon).", "phonopy, phonon dispersion from given force constants (10 atoms): 3 s on 4 vCPUs (Intel Xeon).", "Together these used 3.5 vCPU-hours."]}}